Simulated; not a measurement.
{"material": "amorphous As₂₈Sb₂₃Se₂₅Te₂₄", "family": "infrared chalcogenide glasses", "design": {"base": "As", "second": "Se", "second_percent": 25, "third": "Sb", "third_percent": 23, "fourth": "Te", "fourth_percent": 24}, "nominal_atomic_percent": {"As": 28.0, "Sb": 23.0, "Se": 25.0, "Te": 24.0}, "method": "One cell of this glass, which learned potentials quenched from the melt and DFT then relaxed. One cell's values scatter about the glass's. The melts were cooled under a load, which was chosen to bring six trial glasses near their measured densities. So fast a quench leaves more disorder than a real glass has, and the composition may really crystallise or unmix. VASP then calculated the cells in r²SCAN+rVV10 at one k-point, without spin. A cell counts as relaxed if no force is over 0.15 eV/Å. A learned potential proposes how the ions follow a strain or a field, and directions in which it slides are pinned. That can leave one cell's modulus a fifth too high. The moduli are Voigt's averages, an upper bound. Neighbours are counted within 0.4 Å of the sum of their covalent radii but not across four-membered rings, and their means are over the atoms. The mean bond length averages each kind of bond's median. The formation energy is from the elements' crystals and molecules, whose runs had their own cutoff and k-meshes, with no correction. The electrons' responses are plain r²SCAN's. The spectrum is of independent electrons on a finer mesh, with the empty bands raised by HSE06's shift. Tauc's line is fitted where α is 100,000 to 400,000 per cm. The index is at 1550 nm, from that spectrum alone. The index leaves out the defects' absorption, below the Tauc gap or under 0.25 eV in r²SCAN. A nearly gapless cell's index can be a fifth from the others'.", "check_against_measurements": {"summary": "Against measurements on chalcogenide films and glasses, this method's mean error, and its root-mean-square error in a change, were: density 3% low and 4% (32 cases, and 1 with no value); Young's modulus 14% low and 20% (32 cases); index 7% high and 11% (18 cases); dielectric constant κ 4% high and 24% (8 cases, and 2 with no value); Tauc gap 22% low and 29% (27 cases). Over amorphous materials of all sorts, they were 1% high and 2% for 50 bond lengths, and 1% high and 13% for 53 coordination numbers. Between like materials the Tauc gap did no better than predicting no change. There were too few cases to judge dielectric constant κ. No formation energy or thermal conductivity was compared.", "properties": {"density": {"bar": "met", "least_change_taken_as_resolved": "10%"}, "Young's modulus": {"bar": "missed, with an error in a change of 20%, against a bar of 13% and 44% for predicting no change", "least_change_taken_as_resolved": "22%"}, "refractive index": {"bar": "missed, with an error in a change of 11%, against a bar of 3.5% and 22% for predicting no change", "least_change_taken_as_resolved": "13%"}, "mean bond length": {"bar": "missed, with an error in a change of 2.7% among films, against a bar of 2% and 22% for predicting no change", "least_change_taken_as_resolved": "4%"}, "mean coordination number": {"bar": "missed, with an error in a change of 13% (15% among films), against a bar of 10% and 69% for predicting no change", "least_change_taken_as_resolved": "17%"}}, "failed": {"Tauc gap, between like materials": "an error in a change of 29%, against a bar of 9% and 24% for predicting no change"}}, "atoms_in_the_cell": {"As": 27, "Sb": 23, "Se": 25, "Te": 24}, "density_g_per_cm3": 5.216, "youngs_modulus_gpa": 18.465, "mean_coordination": 2.586, "mean_bond_length_angstrom": 2.642, "formation_energy_ev_per_atom": -0.013, "static_dielectric_constant": 24.107, "refractive_index": 3.732, "tauc_gap_ev": 1.01, "bulk_modulus_gpa": 15.055, "shear_modulus_gpa": 7.126, "electronic_dielectric_constant": 12.786, "hse06_gap_between_levels_at_gamma_ev": 0.916, "failures": [], "structure_from_the_learned_potential": {"cubic_cell_side_angstrom": 14.483, "positions_angstrom": {"As": [[5.553, 9.787, 4.24], [10.053, 1.427, 13.158], [0.711, 10.859, 8.64], [10.988, 11.576, 3.7], [10.186, 1.377, 8.247], [10.972, 3.663, 7.684], [2.378, 9.659, 10.079], [7.108, 13.448, 12.339], [2.627, 12.777, 11.954], [9.158, 14.105, 11.091], [8.289, 1.618, 9.863], [4.137, 11.277, 10.722], [10.891, 12.931, 5.782], [3.084, 13.068, 7.556], [13.417, 12.765, 5.861], [6.448, 8.848, 2.124], [4.728, 10.3, 12.967], [13.415, 12.157, 3.453], [4.826, 2.628, 8.18], [11.468, 9.364, 4.869], [2.143, 10.989, 6.581], [1.7, 11.683, 0.682], [5.457, 11.124, 2.192], [7.69, 10.321, 5.362], [7.751, 13.461, 6.782], [3.82, 12.331, 14.061], [2.888, 8.692, 13.36]], "Sb": [[5.42, 3.712, 13.434], [12.126, 13.067, 9.053], [12.411, 3.423, 1.795], [13.935, 7.864, 1.185], [11.75, 5.646, 12.732], [7.111, 2.238, 4.568], [7.921, 6.636, 10.758], [0.71, 4.2, 14.124], [2.326, 0.547, 5.851], [2.166, 7.501, 6.789], [2.91, 0.747, 0.939], [1.411, 1.39, 11.547], [3.979, 4.036, 2.78], [10.995, 11.964, 12.633], [7.784, 5.104, 14.421], [11.386, 7.431, 8.53], [10.714, 14.306, 2.299], [4.163, 6.848, 10.725], [5.676, 5.922, 6.085], [14.41, 5.035, 9.263], [9.807, 8.89, 14.473], [9.304, 6.484, 5.311], [13.035, 6.044, 5.027]], "Se": [[0.137, 6.64, 13.366], [3.07, 5.766, 8.542], [10.211, 0.551, 4.8], [6.014, 8.218, 9.626], [11.888, 1.046, 9.906], [12.812, 3.278, 13.192], [9.566, 12.433, 9.413], [4.873, 3.175, 5.785], [11.59, 14.188, 13.859], [8.838, 9.076, 2.435], [1.205, 13.181, 9.051], [5.594, 4.592, 10.943], [13.235, 12.183, 11.206], [3.838, 9.46, 7.416], [3.628, 6.737, 4.767], [9.305, 4.463, 12.389], [7.651, 8.219, 6.572], [11.789, 4.565, 9.783], [13.921, 7.585, 9.173], [0.699, 0.726, 13.979], [1.92, 2.457, 2.66], [6.732, 11.373, 7.336], [1.99, 3.905, 11.904], [7.658, 0.942, 13.584], [2.57, 1.946, 8.133]], "Te": [[11.329, 10.059, 7.387], [11.219, 3.986, 4.371], [4.07, 0.58, 11.591], [7.176, 5.5, 3.705], [6.311, 0.261, 8.706], [2.39, 13.141, 2.815], [9.774, 2.483, 1.293], [7.4, 12.877, 2.167], [14.005, 9.586, 4.098], [6.967, 7.567, 13.258], [5.873, 2.055, 2.018], [2.4, 9.235, 1.436], [0.334, 4.441, 6.489], [3.83, 5.599, 0.414], [14.025, 0.793, 6.119], [13.345, 0.8, 2.411], [12.143, 10.595, 0.353], [10.187, 8.502, 10.862], [0.473, 5.835, 2.935], [8.6, 4.799, 7.568], [11.165, 6.465, 0.981], [6.019, 14.045, 4.867], [0.879, 10.015, 12.302], [8.13, 11.714, 14.122]]}}, "structure_relaxed_by_dft": {"cubic_cell_side_angstrom": 14.642, "positions_angstrom": {"As": [[5.688, 9.878, 4.219], [10.139, 1.547, 13.431], [0.672, 10.944, 8.866], [10.909, 11.661, 4.03], [10.305, 1.393, 8.265], [11.121, 3.694, 7.753], [2.344, 9.707, 10.296], [7.21, 13.736, 12.292], [2.715, 12.9, 12.101], [9.286, 14.346, 11.091], [8.385, 1.701, 9.835], [4.181, 11.259, 10.95], [11.294, 13.09, 6.065], [3.099, 13.078, 7.731], [13.735, 12.847, 5.562], [6.478, 9.025, 2.033], [4.637, 10.285, 13.219], [13.078, 12.488, 3.167], [4.759, 2.89, 8.252], [11.606, 9.392, 4.81], [2.065, 11.035, 6.758], [1.569, 11.864, 0.631], [5.553, 11.338, 2.222], [7.823, 10.182, 5.51], [8.189, 13.304, 6.633], [3.798, 12.392, 14.274], [2.715, 8.721, 13.583]], "Sb": [[5.648, 3.686, 13.577], [12.27, 13.148, 9.106], [12.243, 3.767, 1.658], [14.074, 8.043, 1.546], [12.111, 5.95, 12.924], [7.12, 2.01, 4.944], [8.067, 6.745, 10.942], [0.771, 4.143, 14.221], [2.471, 0.428, 6.026], [2.194, 7.565, 7.01], [2.983, 0.782, 0.984], [1.485, 1.357, 11.637], [4.183, 4.135, 2.751], [11.181, 12.27, 12.759], [7.999, 5.176, 14.601], [11.409, 7.52, 8.593], [11.324, 14.492, 2.535], [4.234, 6.811, 10.978], [5.663, 5.869, 6.224], [14.484, 5.12, 9.412], [9.826, 9.065, 14.493], [9.332, 6.526, 5.554], [13.21, 6.049, 5.143]], "Se": [[0.127, 6.648, 13.66], [2.979, 5.843, 8.814], [10.701, 0.544, 5.028], [5.941, 8.279, 9.829], [12.079, 0.995, 9.829], [12.95, 3.469, 13.327], [9.675, 12.58, 9.541], [4.825, 3.203, 5.857], [11.692, 14.448, 14.097], [8.862, 9.277, 2.294], [1.185, 13.287, 9.196], [5.799, 4.623, 11.129], [13.419, 12.557, 11.371], [3.82, 9.555, 7.553], [3.587, 6.723, 4.967], [9.485, 4.681, 12.506], [7.548, 8.143, 6.818], [11.891, 4.527, 9.865], [13.941, 7.659, 9.236], [0.768, 0.834, 14.12], [2.11, 2.568, 2.697], [6.918, 11.401, 7.354], [2.071, 3.867, 11.978], [7.684, 0.953, 13.706], [2.582, 1.887, 8.221]], "Te": [[11.433, 10.058, 7.328], [11.155, 4.189, 4.309], [4.14, 0.455, 11.681], [7.263, 5.556, 3.904], [6.675, 0.734, 8.055], [2.092, 13.381, 2.755], [9.69, 2.582, 1.237], [7.587, 12.965, 1.928], [14.179, 9.359, 4.317], [7.024, 7.62, 13.41], [5.971, 2.023, 2.21], [2.257, 9.434, 1.47], [0.244, 4.363, 6.675], [3.957, 5.568, 0.308], [14.307, 0.682, 6.104], [13.605, 1.448, 2.409], [12.193, 10.708, 0.265], [10.305, 8.681, 10.92], [0.273, 5.667, 2.914], [8.735, 4.756, 7.735], [11.182, 6.748, 0.911], [6.409, 13.922, 4.765], [0.788, 10.085, 12.416], [8.122, 11.841, 13.998]]}}, "run_times": ["melt and quench on a learned NEP in LAMMPS, and an anneal on PET-MAD-S 1.6, 6 runs (99 to 101 atoms): 773 to 1,416 s each on 4 vCPUs (AMD EPYC, Intel Xeon).", "r²SCAN+rVV10 relaxation in VASP, 6 runs (99 to 101 atoms): 360 to 1,486 s each on 16 vCPUs (AMD EPYC, Intel Xeon).", "r²SCAN response to a field in VASP, 4 runs (99 to 101 atoms): 2,487 to 5,585 s each on 16 vCPUs (AMD EPYC, Intel Xeon).", "r²SCAN+rVV10 force constants in VASP, 3 runs (99 to 101 atoms): 615 to 731 s each on 16 vCPUs (AMD EPYC, Intel Xeon).", "r²SCAN+rVV10 elastic constants in VASP, 6 runs (99 to 101 atoms): 670 to 1,680 s each on 16 vCPUs (AMD EPYC, Intel Xeon).", "HSE06 levels in VASP, 4 runs (99 to 101 atoms): 165 to 260 s each on 16 vCPUs (AMD EPYC, Intel Xeon).", "r²SCAN optical spectrum in VASP, 4 runs (99 to 101 atoms): 418 to 687 s each on 16 vCPUs (AMD EPYC, Intel Xeon)."]}